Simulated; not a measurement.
{"formula": "Ce2RhSi3", "space_group": "P6/mmm", "property": "orbital make-up of the electronic states", "method": {"name": "r²SCAN, with Löwdin's projections of the states", "program": "our DFT code", "known_error": "In our tests on 61 crystals, our DFT code and VASP agreed within 0.05 eV on a centre and 1 point on a share nine times in ten, but another choice of orbitals often changes a share by 10 to 60% of itself, and typically moves a centre by 0.1 eV, or by 0.3 for an early metal's d and 0.7 for a metal's p."}, "notes": ["Our DFT code projects the states on free atoms' orbitals, made orthogonal by Löwdin's method, and our own script averages over energy, so counts and shares are approximate.", "The remaining notes are on the crystal's structure and ground state.", "A measured crystal that otherwise matches it is reported with a distortion to a lower symmetry, which the calculated one lacks.", "r²SCAN leaves the 4f electron of trivalent Ce at the Fermi level, which can make an insulator a metal. A partly filled 4f shell has several states in r²SCAN, and a calculation can end in one that is up to 0.1 eV per atom above the lowest.", "r²SCAN can give a metal moments that are too large, or that the real one lacks, and can choose the wrong order."], "caution": "The crystal's structure or ground state is in some doubt; see the notes after the results.", "structure": {"cell": {"a": 8.218, "c": 4.217}, "sites": [["Ce", "1a", 0, 0, 0], ["Ce", "3f", 0.5, 0, 0], ["Rh", "2d", "1/3", "2/3", 0.5], ["Si", "6m", 0.1662, 0.3324, 0.5]], "relaxed_in": "r²SCAN", "starting_structure": "a calculated one from the Materials Project"}, "values": {"filled_shells": null, "shares_at_the_fermi_level_percent": null}, "ground_state": {"method": "r²SCAN", "program": "our DFT code", "energy_above_hull_meV_per_atom": 0, "magnetic_order": "ferrimagnetic", "kind_of_order_is_decided_in_this_method": false}, "notes_on_the_results": {"notes": ["A run for this analysis departs from the ground state's: a moment differs by 1.51 μB. So one of the two isn't converged, or they are in different states. For that reason its figures, which follow, don't count as the crystal's values. Filled states per atom, of the shells that this analysis covers, with their centre, and in brackets their mean energies around the 10% and the 90% mark: Ce 5d, 2.2 electrons at −2.49 eV (−7.34 to −0.45); Ce 4f, 1.1 electrons at −0.36 eV (−1.99 to −0.04); Rh 4d, 8.4 electrons at −2.71 eV (−4.33 to −1.15); Si 3p, 2.8 electrons at −3.10 eV (−6.71 to −0.89). Energies are from the Fermi level, and states are counted down to −12 eV, or −17 for Ce 5d and Si 3p. A shell may have gaps between its marks, and a little weight in a distant band can pull either one far out. The d shell of Ce is wide enough to take in part of its neighbours' states, so its count can be too high.", "A run for this analysis departs from the ground state's: a moment differs by 1.51 μB. So one of the two isn't converged, or they are in different states. For that reason its figures, which follow, don't count as the crystal's values. States at the Fermi level, per eV and per atom of each element: Ce 5d 0.382, Ce 4f 2.097, Rh 4d 0.300 and Si 3p 0.198. So the states there are 13% Ce 5d, 69% Ce 4f, 5% Rh 4d, 10% Si 3p and 3% in other orbitals. The d shell of Ce is wide enough to take in part of its neighbours' states, so its share can be too high. All the states, of both spins, per eV and atom: 1.008 at the Fermi level. Below it they average 1.115 over 0.3 eV and 0.798 over 1.5 eV, and above it 0.636 and 2.287. Within 1.5 eV of the Fermi level, and averaged over about 0.1 eV, that density is highest (4.66) at +1.40 eV. It is lowest (0.50) at −0.65 eV.", "The remaining notes are on the crystal's structure and ground state.", "The crystal's relaxation began in space group P6_3/mmc with 24 atoms in the primitive cell, and ended within 0.03 Å of the higher symmetry of space group P6/mmm.", "The magnetic order is undecided, since the lowest states are too close to rank with confidence.", "In its magnetic order, a distortion shifts atoms by up to 0.01 Å, which is averaged out in the structure that is given."]}, "run_times": {"this_property": ["Our DFT code, r²SCAN single point with density of states (24 atoms, 5×5×5 k-mesh, 648-point k-mesh for the density of states, spin-polarised): 16 min on 16 vCPUs (AMD EPYC).", "Our DFT code, r²SCAN single point with density of states (24 atoms, 448 k-points, 648-point k-mesh for the density of states, spin-polarised): 35 min on 32 vCPUs (Intel Xeon).", "Our DFT code, r²SCAN single point with density of states, with its SCF unconverged (24 atoms, 448 k-points, 648-point k-mesh for the density of states, spin-polarised): 13 min on 16 vCPUs (AMD EPYC).", "Together these used 26 vCPU-hours."]}}